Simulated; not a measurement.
{"formula": "Sc3GaO6", "space_group": "Cmc2_1", "property": "electronic permittivity and Born charges", "method": {"name": "HSE06 perturbation theory, with the ions held, on the structure from r²SCAN", "program": "dft", "known_error": "In our tests of HSE06 on 19 crystals without moments, the electronic permittivity was typically 2% from the measured one, and at worst 35% too low."}, "notes": ["The indices and the reflectance, at normal incidence, hold well below the gap and above the vibrations, and the polarisability is by Clausius and Mossotti's relation. A single permittivity is a mean over directions, and the single index and the reflectance follow from the mean electronic permittivity. The principal indices are listed lowest first, and the birefringence is their spread.", "Tensors have x along a and y in the plane of a and b, and a Born tensor is that of the atom at its site's listed position, with a row for each direction of the field. An element's sites are numbered in the structure's order.", "The structure's stability wasn't tested in HSE06.", "The remaining notes are on the crystal's structure and ground state.", "The gap in r²SCAN is typically 20 to 30% too narrow, by our tests."], "caution": "The crystal's structure or ground state is in some doubt; see the notes after the results.", "structure": {"cell": {"a": 8.285, "b": 10.42, "c": 5.117}, "sites": [["Sc", "4a", 0, 0.0995, 0], ["Sc", "8b", 0.1929, 0.3967, 0.0573], ["Ga", "4a", 0, 0.3038, 0.5798], ["O", "4a", 0, 0.2844, 0.227], ["O", "4a", 0, 0.4625, 0.7453], ["O", "8b", 0.1617, 0.0236, 0.2779], ["O", "8b", 0.1639, 0.2288, 0.7737]], "relaxed_in": "r²SCAN", "starting_structure": "a calculated one from the Alexandria database"}, "values": {"electronic_permittivity": 4.06, "refractive_index": 2.01, "principal_refractive_indices": [1.993, 2.007, 2.041], "birefringence": 0.048, "reflectance_below_the_gap": 0.113, "electronic_polarisability_Å3_per_formula_unit": 13.3, "electronic_permittivity_tensor": [[4.03, 0, 0], [0, 3.97, 0], [0, 0, 4.16]], "born_charges_e": [{"site": "Sc1", "mean": 3.67, "tensor": [[3.66, 0, 0], [0, 3.57, -0.16], [0, -0.2, 3.77]]}, {"site": "Sc2", "mean": 3.75, "tensor": [[3.87, 0.27, 0.15], [0.21, 3.7, -0.08], [0.1, -0.11, 3.7]]}, {"site": "Ga", "mean": 2.77, "tensor": [[2.55, 0, 0], [0, 2.69, -0.19], [0, -0.02, 3.06]]}, {"site": "O1", "mean": -2.27, "tensor": [[-2.1, 0, 0], [0, -2.23, 0.02], [0, 0.03, -2.49]]}, {"site": "O2", "mean": -2.26, "tensor": [[-2.28, 0, 0], [0, -2.38, 0.18], [0, 0.23, -2.13]]}, {"site": "O3", "mean": -2.45, "tensor": [[-2.55, -0.07, -0.35], [-0.04, -2.11, -0.17], [-0.23, -0.13, -2.68]]}, {"site": "O4", "mean": -2.26, "tensor": [[-2.23, 0.25, 0.14], [0.33, -2.42, -0.24], [0.28, -0.23, -2.12]]}]}, "ground_state": {"method": "r²SCAN", "program": "dft", "energy_above_hull_meV_per_atom": 61, "magnetic_order": "none"}, "notes_on_the_results": {"notes": ["The remaining notes are on the crystal's structure and ground state.", "Another structure of this formula, one from Alexandria in space group R-3, lies 50 meV per atom below the crystal."]}, "run_times": {"this_property": ["HSE06 single point (20 atoms, 16 k-points): 35 s on 16 vCPUs (Intel Xeon).", "HSE06 DFPT permittivity and Born charges with their ground state (20 atoms, 16 k-points, further k-points of its own for the field's response): 2.5 min on 16 vCPUs (Intel Xeon).", "Together these used 49 vCPU-minutes."]}}